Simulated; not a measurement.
{"reaction": "Al(OtBu)3 → Al(OtBu)2 + OtBu", "what": "Loss of OtBu from tris(tert-butoxo)aluminium as a radical, in the gas", "ligands": {"OtBu": "tert-butoxo"}, "about": "Each species is calculated as one uncharged molecule in vacuum, in its lowest form found, whatever its form in a real solid, liquid or vapour. Molecules are chosen to fill series, and some have never been made.", "series": ["Loss of OtBu from M(OtBu)3 as a radical, in the gas", "Loss of X from AlX3 as a radical, in the gas", "Loss of OtBu from Al(OtBu)Z2 as a radical, in the gas"], "method": {"program": "The DFT code, in Gaussian basis sets, with all electrons and scalar relativity (X2C).", "structures": "Shapes, conformers and spins were searched with the learned potential OrbMol-v2. The lowest few of each spin were then relaxed in PBE0-D3(BJ), which also gave the harmonic vibrations. That used x2c-TZVPPall on C and H, and the energies' basis on other atoms.", "energies": "Single points on those structures, each with a search for lower electronic states, in x2c-TZVPPall (quadruple zeta from K on) with added diffuse functions, and with no counterpoise correction. Open shells are unrestricted, and so is a singlet where that lowers it. Each species has the spin that is lowest in ωB97M-V, which is the main method. ωB97M(2) is a double hybrid.", "CCSD(T)": "On restricted Hartree–Fock orbitals, in x2c-TZVPPall, plus MP2's change on going to x2c-QZVPPall with added diffuse functions. Hf to Hg instead have cc-pwCVTZ-PP and cc-pwCVQZ-PP, with core potentials. The valence is correlated, with any shells just under it, and the rest is frozen. It isn't extrapolated to a complete basis.", "thermal_terms": "An ideal gas at 1 bar, of rigid rotors with PBE0-D3(BJ)'s unscaled harmonic vibrations. The entropy of modes under about 100 cm⁻¹ is damped by Grimme's formula. Only one conformer counts, so entropies and free energies of floppy molecules are rough. All the methods share these terms, and the spin–orbit shift.", "charges_and_bond_orders": "Intrinsic charges and spin populations come from the DFT code's own form of intrinsic atomic orbitals, and bond orders are Wiberg–Mayer indices in similar orbitals.", "spin_orbit_coupling": "Only degenerate radicals' first-order lowering is counted, from their PBE0 orbitals, or for a free atom from the DFT code's built-in PBE atom."}, "check_against_measurements": "This reaction counts as unchecked, as the check had too few cases like it. On 36 measured main-group bond enthalpies (nearly all to H, halogens or alkyls, and none of them to Ga or In), ωB97M-V is off by a mean of 10 kJ/mol (3.1%), and passes the marks that were set beforehand.", "check_of_the_search": "Of 139 random reactions that were searched again, with 2.5 times the effort and other random starts, 0 of 263 species and 2 of 32 saddles came out over 4 kJ/mol lower. The largest fall in a barrier was 41 kJ/mol (13%). The reaction enthalpies moved by a mean of 0.1 kJ/mol (0.04%). That leaves out 1 whose repeat hadn't ended.", "products_less_reactants": {"enthalpy_at_298_K_kJ_per_mol": {"ωB97M-V": 500.5, "PBE0-D3(BJ)": 463.8, "r²SCAN-D4": 462.5, "ωB97M(2)": 491.7, "CCSD(T)": 498.8}, "agreement": "The 5 values agree on its sign. They span 38 kJ/mol, or 8% of ωB97M-V's.", "its_parts_kJ_per_mol": {"ωB97M-V electronic energy": 512.2, "spin–orbit shift": -0.8, "PBE0-D3(BJ) zero-point energy": -12.4, "heating to 298 K": 1.5}, "PBE0-D3(BJ)_entropy_at_298_K_J_per_mol_K": 214, "ωB97M-V_Gibbs_energy_at_1_bar_kJ_per_mol": {"298 K": 437, "500 K": 391, "700 K": 344}, "D3(BJ)_dispersion's_part_of_PBE0's_value_kJ_per_mol": 14.5}, "the_broken_bond_in_PBE0-D3(BJ)": {"ligand": "OtBu", "distances_Å": {"Al–O": 1.683}, "bond_order": 0.8, "relaxed_force_constant_N_per_m": 408, "ligand's_intrinsic_charge_e": -0.47, "ligand's_Bader_charge_e": -0.84, "electronic_energy_to_part_the_unrelaxed_fragments_kJ_per_mol": 481, "their_relaxation_afterwards_kJ_per_mol": {"the rest": -1, "the ligand": -5}}, "ceilings_on_the_rate": {"method": "A rough ceiling, as no path was searched: the equilibrium constant, times the rate at which the two products would rejoin if every collision of hard spheres 5 Å across did so, and at most kT/h. A barrier to rejoining, a change of spin or the need to line up makes the real rate lower, perhaps by powers of ten. It's the forward rate alone, in the high-pressure limit, so a small molecule at a reactor's pressure can be far slower, and a surface far faster. The rates aren't checked against measurements, and an error of 10 kJ/mol changes one 8-fold at 300 °C. The methods share their entropies, whose error can be tenfold too, and isn't in the spread.", "200 °C": {"log10_of_the_rate_per_s": {"ωB97M-V": -34.1, "PBE0-D3(BJ)": -30.0, "r²SCAN-D4": -29.9, "ωB97M(2)": -33.1, "CCSD(T)": -33.9}, "spread_across_methods_in_powers_of_ten": 4.2, "in_ωB97M-V": {"set_by": "the products' parting", "ΔH_kJ_per_mol": 499, "log10_of_the_prefactor_of_exp(−ΔH/RT)_per_s": 21.1}}, "300 °C": {"log10_of_the_rate_per_s": {"ωB97M-V": -24.4, "PBE0-D3(BJ)": -21.0, "r²SCAN-D4": -20.9, "ωB97M(2)": -23.6, "CCSD(T)": -24.2}, "spread_across_methods_in_powers_of_ten": 3.5, "in_ωB97M-V": {"set_by": "the products' parting", "ΔH_kJ_per_mol": 498, "log10_of_the_prefactor_of_exp(−ΔH/RT)_per_s": 21.0}}, "400 °C": {"log10_of_the_rate_per_s": {"ωB97M-V": -17.6, "PBE0-D3(BJ)": -14.7, "r²SCAN-D4": -14.6, "ωB97M(2)": -16.9, "CCSD(T)": -17.4}, "spread_across_methods_in_powers_of_ten": 3.0, "in_ωB97M-V": {"set_by": "the products' parting", "ΔH_kJ_per_mol": 497, "log10_of_the_prefactor_of_exp(−ΔH/RT)_per_s": 21.0}}}, "species": [{"species": "Al(OtBu)3", "name": "tris(tert-butoxo)aluminium", "formula": "C12H27AlO3", "spin": "singlet", "starts_relaxed": {"by the learned potential": 48, "by DFT, until clearly higher": 2}, "in_PBE0-D3(BJ)": {"bonds_to_the_centre": [{"ligand": "OtBu", "count": 3, "distances_Å": {"Al–O": 1.683}, "bond_order": 0.8, "relaxed_force_constant_N_per_m": 408, "ligand's_intrinsic_charge_e": -0.47}], "angles_degrees": {"O–Al–O": [120]}, "centre's_charge_e": {"intrinsic": 1.41, "Bader": 2.52}, "dipole_moment_D": 0.0, "highest_filled_level_eV": -7.75, "orbital_gap_eV": 7.31, "zero_point_energy_kJ_per_mol": 994.2, "entropy_at_298_K_J_per_mol_K": 619, "strongest_harmonic_infrared_bands_[cm⁻¹,km/mol]": [[1093, 725], [1230, 557], [1389, 134], [3124, 130], [3133, 275]], "atoms_Å": "Al 0.000 0.000 0.000; C 0.103 -1.976 -2.724; C 1.263 -1.874 -1.743; C 1.874 -3.244 -1.495; C 2.317 -0.908 -2.268; O 0.781 -1.406 -0.495; H -0.341 -0.992 -2.888; H 0.436 -2.366 -3.688; H -0.663 -2.646 -2.330; H 1.120 -3.924 -1.093; H 2.686 -3.168 -0.771; H 2.269 -3.671 -2.418; H 3.132 -0.815 -1.549; H 2.733 -1.257 -3.215; H 1.877 0.079 -2.431; C 1.200 -0.850 3.029; C -0.281 -0.599 2.776; C -1.014 -1.919 2.575; C -0.893 0.180 3.930; O -0.428 0.200 1.615; H 1.639 -1.397 2.191; H 1.727 0.100 3.143; H 1.351 -1.437 3.937; H -0.947 -2.546 3.465; H -2.069 -1.733 2.364; H -0.579 -2.468 1.736; H -0.816 -0.377 4.865; H -0.381 1.136 4.051; H -1.947 0.380 3.729; C -2.407 2.293 -0.533; C -0.980 2.473 -1.033; C -0.193 3.360 -0.078; C -0.976 3.064 -2.434; O -0.351 1.206 -1.120; H -2.959 1.633 -1.205; H -2.931 3.249 -0.485; H -2.404 1.854 0.468; H 0.838 3.463 -0.424; H -0.185 2.924 0.924; H -0.633 4.357 -0.013; H -1.519 2.410 -3.119; H -1.449 4.049 -2.446; H 0.048 3.166 -2.796"}}, {"species": "Al(OtBu)2", "name": "bis(tert-butoxo)aluminium", "formula": "C8H18AlO2", "spin": "doublet", "⟨S²⟩_in_ωB97M-V": 0.751, "starts_relaxed": {"by the learned potential": 32, "by DFT, until clearly higher": 3}, "in_PBE0-D3(BJ)": {"bonds_to_the_centre": [{"ligand": "OtBu", "count": 2, "distances_Å": {"Al–O": 1.695}, "bond_order": 0.84, "relaxed_force_constant_N_per_m": 346, "ligand's_intrinsic_charge_e": -0.46}], "angles_degrees": {"O–Al–O": [119]}, "centre's_charge_e": {"intrinsic": 0.93, "Bader": 1.7}, "centre's_intrinsic_spin_population": 0.87, "dipole_moment_D": 1.32, "highest_filled_level_eV": -5.73, "orbital_gap_eV": 3.47, "zero_point_energy_kJ_per_mol": 660.7, "entropy_at_298_K_J_per_mol_K": 510, "strongest_harmonic_infrared_bands_[cm⁻¹,km/mol]": [[1080, 365], [1224, 266], [1242, 104], [1388, 94], [3134, 182]], "atoms_Å": "Al 0.000 0.000 0.000; C -0.974 2.982 1.365; C 0.386 2.364 1.666; C 1.476 3.423 1.582; C 0.381 1.718 3.045; O 0.689 1.384 0.696; H -1.757 2.222 1.417; H -0.977 3.414 0.362; H -1.216 3.770 2.081; H 2.451 2.973 1.774; H 1.309 4.216 2.313; H 1.493 3.867 0.585; H 0.193 2.457 3.826; H -0.398 0.954 3.103; H 1.345 1.244 3.240; C 2.304 -1.893 -2.734; C 2.165 -0.737 -1.757; C 2.241 0.595 -2.491; C 3.242 -0.812 -0.683; O 0.888 -0.862 -1.148; H 3.270 -1.861 -3.243; H 1.513 -1.849 -3.483; H 2.222 -2.844 -2.204; H 1.448 0.658 -3.238; H 3.201 0.709 -2.999; H 2.126 1.422 -1.786; H 4.240 -0.750 -1.123; H 3.165 -1.755 -0.138; H 3.128 0.012 0.025"}}, {"species": "OtBu", "name": "tert-butoxyl radical", "formula": "C4H9O", "smiles": "CC(C)(C)[O]", "spin": "doublet", "⟨S²⟩_in_ωB97M-V": 0.754}], "run_times": ["search over shapes, conformers and spins, with the learned potential OrbMol-v2, 3 runs (14 to 43 atoms): 17 to 480 s each on 4 vCPUs (AMD EPYC, Intel Xeon).", "PBE0-D3(BJ) relaxations and vibrations, in the DFT code, 2 runs (29 to 43 atoms): 514 to 700 s each on 16 vCPUs (AMD EPYC, Intel Xeon).", "single points in four functionals, with PBE0's charges and bond orders, in the DFT code, 2 runs (29 to 43 atoms): 69 to 395 s each on 16 vCPUs (AMD EPYC, Intel Xeon).", "PBE0-D3(BJ) relaxations and vibrations, in the DFT code (14 atoms): 50 s on 4 vCPUs (AMD EPYC).", "single points in four functionals, with PBE0's charges and bond orders, in the DFT code (14 atoms): 85 s on 4 vCPUs (AMD EPYC).", "CCSD(T) in a triple-zeta basis, and MP2 in a quadruple-zeta one, in the DFT code, 2 runs (29 to 43 atoms): 65 to 115 s each on one H200.", "CCSD(T) in a triple-zeta basis, and MP2 in a quadruple-zeta one, in the DFT code (14 atoms): 158 s on 16 vCPUs (AMD EPYC).", "PBE0-D3(BJ) single points of the two unrelaxed fragments, in the DFT code (29 atoms): 11 s on 16 vCPUs (AMD EPYC)."]}